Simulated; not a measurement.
{"formula": "BaCaSn2Cl8", "space_group": "P-1", "property": "Mössbauer parameters", "of": {"nucleus": "119Sn"}, "method": {"name": "r²SCAN+rVV10", "program": "dft", "known_error": "In our tests its isomer shifts missed 27 measured ones by 0.12 mm/s on average, and its splittings were typically a quarter off, and too large for tin(II)."}, "notes": ["The parameters are for atoms at rest. Velocities are for the γ ray of 23.87 keV. The splitting has the sign of eQVzz, for the excited level's tabulated quadrupole moment Q of −132 mb (Stone, IAEA, INDC(NDS)-0833, 2021).", "The isomer shift is against CaSnO₃ or SnO₂, from the density at the nucleus by a straight line that is fitted to the measured shifts of 27 sites. How well it ranks similar crystals hasn't been tested.", "Spin–orbit coupling is left out, which can move the gradients at and beside Sn. In our tests it moved some heavy elements' by next to nothing, and Bi's in Bi₂Se₃ by over half.", "The remaining notes are on the crystal's structure and ground state.", "The gap of a halide in r²SCAN+rVV10 is typically 25 to 35% too narrow, by our tests."], "structure": {"cell": {"a": 6.07, "b": 6.647, "c": 9.113, "alpha": 88.07, "beta": 90.45, "gamma": 89.39}, "sites": [["Ba", "1a", 0, 0, 0], ["Ca", "1b", 0, 0, 0.5], ["Sn", "2i", 0.5226, 0.4974, 0.2611], ["Cl", "2i", 0.2129, 0.814, 0.279], ["Cl", "2i", 0.2748, 0.8856, 0.7313], ["Cl", "2i", 0.2592, 0.3348, 0.4535], ["Cl", "2i", 0.2622, 0.3765, 0.0539]], "relaxed_in": "r²SCAN+rVV10", "starting_structure": "a calculated one from the Alexandria database"}, "values": {"sites": {"Sn": {"isomer_shift_mm_per_s": 3.99, "quadrupole_splitting_mm_per_s": 0.77, "Vzz_1e21_V_per_m2": -9.25, "asymmetry": 0.26, "Vzz_axis": "at 42° to its shortest bond (to Cl)"}}}, "ground_state": {"method": "r²SCAN+rVV10", "program": "dft", "energy_above_hull_meV_per_atom": 68, "magnetic_order": "none"}, "notes_on_the_results": {"notes": ["By Löwdin's projections, Sn's valence shell holds 1.90 s and 1.36 p electrons, of which the p orbital along the axis of Vzz holds 0.51 electrons, and the two across it 0.42 each on average. These counts move charge from anions to cations, so they compare only between sites with like neighbours, and to about 0.03 electron. In our tests an imbalance of under 0.2 electron followed the gradient poorly. In a few test crystals an s electron was worth about +3.6 mm/s of shift, and a p electron −0.4."]}, "run_times": {"this_property": ["r²SCAN+rVV10 single point with electric field gradients (12 atoms, 96 k-points): 19 s on 16 vCPUs (Intel Xeon).", "r²SCAN+rVV10 single point (12 atoms, 96 k-points): 21 s on 16 vCPUs (Intel Xeon).", "Together these used 11 vCPU-minutes."]}}